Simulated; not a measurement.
{"formula": "Ba5PtAs2O", "space_group": "Cmc2_1", "property": "electric field gradients and quadrupole couplings", "method": {"name": "r²SCAN+rVV10", "program": "dft", "known_error": "In our tests on 74 crystals, 83 quadrupole couplings of various elements lay typically 10% from the measured ones, and within 25% four times in five, though small ones can be far off."}, "notes": ["The gradients are for atoms at rest. Vzz is the tensor's principal value of largest size. A coupling is the size of eQVzz/h, for the isotope's tabulated quadrupole moment Q (Stone, IAEA, INDC(NDS)-0833, 2021). A site's number counts its element's sites in the structure's order.", "Spin–orbit coupling is left out, which can move the gradients at and beside Pt. In our tests it moved some heavy elements' by next to nothing, and Bi's in Bi₂Se₃ by over half."], "caution": "Some of these results are doubtful; see the notes after them.", "values": {"sites": {"Ba1": {"Vzz_1e21_V_per_m2": 9.92, "asymmetry": 0.15, "isotope": "137Ba", "quadrupole_coupling_size_MHz": 56.6, "highest_NQR_line_MHz": 28.4}, "Ba2": {"Vzz_1e21_V_per_m2": 14.7, "asymmetry": 0.2, "isotope": "137Ba", "quadrupole_coupling_size_MHz": 83.7, "highest_NQR_line_MHz": 42.1}, "Ba3": {"Vzz_1e21_V_per_m2": -6.05, "asymmetry": 0.9, "isotope": "137Ba", "quadrupole_coupling_size_MHz": 34.5, "highest_NQR_line_MHz": 19.5}, "Ba4": {"Vzz_1e21_V_per_m2": 9.96, "asymmetry": 0.39, "isotope": "137Ba", "quadrupole_coupling_size_MHz": 56.8, "highest_NQR_line_MHz": 29.1}, "Ba5": {"Vzz_1e21_V_per_m2": -19.3, "asymmetry": 0.33, "isotope": "137Ba", "quadrupole_coupling_size_MHz": 110, "highest_NQR_line_MHz": 56.0}, "Pt": {"Vzz_1e21_V_per_m2": null}, "As1": {"Vzz_1e21_V_per_m2": -5.79, "asymmetry": 0.46, "Vzz_axis": "along a", "isotope": "75As", "quadrupole_coupling_size_MHz": 43.5, "highest_NQR_line_MHz": 22.5}, "As2": {"Vzz_1e21_V_per_m2": 3.03, "asymmetry": 0.19, "Vzz_axis": "at 70° to its shortest bond (to Ba)", "isotope": "75As", "quadrupole_coupling_size_MHz": 22.8, "highest_NQR_line_MHz": 11.5}, "O": {"Vzz_1e21_V_per_m2": 1.61, "asymmetry": 0.83, "isotope": "17O", "quadrupole_coupling_size_MHz": 0.999, "highest_NQR_line_MHz": 0.272}}}, "structure": {"cell": {"a": 4.739, "b": 18.629, "c": 13.113}, "sites": [["Ba", "4a", 0, 0.0175, 0], ["Ba", "4a", 0, 0.1491, 0.2494], ["Ba", "4a", 0, 0.1649, 0.613], ["Ba", "4a", 0, 0.2158, 0.9266], ["Ba", "4a", 0, 0.4814, 0.2399], ["Pt", "4a", 0, 0.3128, 0.2735], ["As", "4a", 0, 0.3596, 0.569], ["As", "4a", 0, 0.3926, 0.9347], ["O", "4a", 0, 0.0278, 0.6741]], "relaxed_in": "r²SCAN+rVV10", "starting_structure": "a calculated one from the Alexandria database"}, "ground_state": {"method": "r²SCAN+rVV10", "program": "dft", "energy_above_hull_meV_per_atom": 52, "magnetic_order": "none"}, "notes_on_the_results": {"notes": ["In 10²¹ V/m², Vzz comes out as −12.4 (asymmetry 0.18) at Pt. That isn't given as a value, since it's what is left of large parts that cancel, on which our codes have disagreed.", "By Löwdin's projections, As1's p orbital along the axis of Vzz holds 1.35 electrons, and the two across it 1.32 each on average; As2's p orbital along the axis of Vzz holds 1.31 electrons, and the two across it 1.35 each on average. These counts move charge from anions to cations, so they compare only between sites with like neighbours, and to about 0.03 electron. In our tests an imbalance of under 0.2 electron followed the gradient poorly.", "Where the asymmetry is near 1, Vzz's sign and axis say little.", "The remaining notes are on the crystal's structure and ground state.", "In our tests on compounds of Rh, Ir, Pd, Pt or Au with oxygen or a halogen, so narrow a gap in r²SCAN+rVV10 was typically 45 to 65% narrower than HSE06's, which may itself be too wide."]}, "run_times": {"this_property": ["r²SCAN+rVV10 single point with electric field gradients (18 atoms, 80 k-points): 33 s on 16 vCPUs (AMD EPYC).", "r²SCAN+rVV10 single point (18 atoms, 80 k-points): 34 s on 16 vCPUs (AMD EPYC).", "Together these used 18 vCPU-minutes."]}}